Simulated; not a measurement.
{"formula": "Na2ZnB6O11", "space_group": "C2/c", "property": "Pockels effect", "method": {"name": "the symmetry of the structure as r²SCAN relaxed it, within 0.03 Å", "program": "dft", "known_error": "It is exact for that structure, but the relaxation can lose a weak distortion, and can't find one that the starting structure's symmetry forbids."}, "notes": ["The remaining notes are on the crystal's structure and ground state.", "The gap in r²SCAN is typically 20 to 30% too narrow, by our tests."], "values": {"largest_r_pm_per_V": 0.0, "largest_n3r_pm_per_V": 0.0, "largest_n3r_over_the_permittivity_along_the_field_pm_per_V": 0.0}, "structure": {"cell": {"a": 10.679, "b": 7.397, "c": 11.443, "beta": 111.96}, "sites": [["Na", "8f", 0.1441, 0.0874, 0.0352], ["Zn", "4e", 0, 0.3663, 0.25], ["B", "8f", 0.0931, 0.2981, 0.5118], ["B", "8f", 0.1188, 0.2937, 0.7361], ["B", "8f", 0.2356, 0.476, 0.1517], ["O", "4e", 0, 0.6274, 0.25], ["O", "8f", 0.022, 0.2351, 0.3962], ["O", "8f", 0.084, 0.2078, 0.6131], ["O", "8f", 0.1772, 0.4493, 0.5315], ["O", "8f", 0.1863, 0.1711, 0.8413], ["O", "8f", 0.2095, 0.453, 0.7496]], "relaxed_in": "r²SCAN", "starting_structure": "a calculated one from the Materials Project"}, "ground_state": {"method": "r²SCAN", "program": "dft", "energy_above_hull_meV_per_atom": 8, "magnetic_order": "none"}, "notes_on_the_results": {"notes": ["It is zero, since the crystal has an inversion centre.", "The remaining notes are on the crystal's structure and ground state.", "The crystal's relaxation began in space group Cc with 40 atoms in the primitive cell, and ended within 0.03 Å of the higher symmetry of space group C2/c."]}}